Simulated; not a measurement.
{"material": "amorphous SiO₂/largely crystalline HfO₂ with an oxide layer of 50% Be and 50% Mg", "family": "dipole layers between amorphous silica and largely crystalline hafnia", "design": {"dopant": "Mg", "codopant": "Be", "share": 50}, "added_cations_1e14_per_cm2": {"Be": 3.63, "Mg": 3.63}, "method": "Learned potentials made this structure. NEP89 quenched the two films, and PET-MAD relaxed them, and then, with every mass set to 25 u, melted the middle of the stack at 5000 K, held it at 3200 K for 4.5 ps, cooled it to 1400 K in 9 ps and then to 100 K, and relaxed it. r²SCAN at 500 eV (PAW, Γ point, dipole correction) then relaxed it for up to 12 steps, towards 0.12 eV/Å. Atoms tagged 0 stayed where the potentials put them, and those tagged 2 moved as one body. The undoped stacks' and crystalline oxides' values were calculated beforehand in the DFT code, with the same PAW files. A threshold shift is the vacuum step of a blank, which is the same stack with a layer of HfO₂, less this stack's.", "check_against_measurements": "This method missed its check: for six elements, differences between mean shifts were 0.32 V off, where 0.25 was allowed and predicting no change gives 0.44. That supports a large change's direction, and not its size. The other quantities are unchecked. No measured shift was compared for Be.", "limits": "There is no silicon channel, gate metal or fixed charge, and the layer was put at the interface by hand. The potentials have no explicit long-range electrostatics. PET-MAD's energies favour large dipoles more than r²SCAN's do, so it probably exaggerates differences between layers. The slab's free faces can set its gap. The melt's height is fixed by an assumed volume for each oxide, which the added thickness mostly repeats.", "note": "This is one small glass. Its step scatters from glass to glass by 0.6 to 1.2 V, depending on the layer, so only the mean of many is a prediction. A state's shares are as the DFT code divides it among the atoms, and another division would give other shares.", "zero_of_the_shifts": "The blank only adds HfO₂ to HfO₂, which should shift nothing, yet its vacuum step lies 0.26 ± 0.05 V from that of the stack with no layer, for an unknown cause. So the zero of these shifts is unsure by about that much, and those from the blank were mostly more negative than the measured ones. This layer's mean shift is negative from the blank and positive from the stack with no layer, so the calculation doesn't show which way it moves a threshold.", "threshold_shift_of_all_cells_V": {"mean": -0.134, "standard_error": 0.073, "cells": 125, "mean_from_the_stack_with_no_layer": 0.137}, "r2SCAN": {"vacuum_step_hafnia_less_silica_eV": -1.333, "slab_gap_eV": 3.965, "highest_filled_state_shares": {"O": 0.94, "Si": 0.04, "Hf": 0.0, "Be": 0.0, "Mg": 0.02}, "lowest_empty_state_shares": {"O": 0.4, "Si": 0.0, "Hf": 0.6, "Be": 0.0, "Mg": 0.0}, "threshold_shift_V": -0.26, "largest_force_left_eV_per_angstrom": 0.071, "dopants": {"Be": {"effective_coordination_number": 3.55, "oxygen_bond_angstrom": 1.625, "share_of_its_oxygens_on_Si": 0.23, "share_of_its_oxygens_on_Hf": 0.77}, "Mg": {"effective_coordination_number": 4.14, "oxygen_bond_angstrom": 2.039, "share_of_its_oxygens_on_Si": 0.47, "share_of_its_oxygens_on_Hf": 0.59}}, "Si_O_Si_bridges": 44, "oxygens_on_one_Si": 8, "O_O_bonds": 0}, "structure_from_the_learned_potentials": {"cell_angstrom": [10.5, 10.5, 28.0], "elements": "O O O Si O O Si O O Si Si Si O O Si Si O Si O Si O Si Si Si O O Si O Si O O O Si Si O O Si O O Si O O Si O O O O O O O O O O Si O Si Si O O Si O O O O O O O O Si O O O O O O O Hf Hf Hf Hf Hf Hf O Hf O Hf O O O O Hf O Hf O O O Hf O O Hf O O O O O O Hf Hf O O O O Hf Hf O O O O O O O O O O Hf O O O O O Hf Hf Hf Hf O Hf O Hf O O O O O Hf O O Be Be Be Mg O Be Mg Mg O O O Mg O O", "tags": "1001000010000011101111011111001000101000010000101111001100011000011101012112222121111112122211222211221111112121212121112122212122112222121212211111111111111111", "positions_angstrom": [[10.386, 0.675, 13.37], [1.394, 6.51, 7.55], [8.62, 4.161, 5.293], [0.688, 7.434, 11.21], [8.257, 10.079, 8.833], [5.277, 7.773, 5.765], [3.845, 8.242, 6.333], [9.301, 0.424, 6.731], [5.043, 8.378, 10.247], [4.896, 7.31, 9.043], [1.675, 0.043, 8.919], [8.517, 4.153, 8.421], [9.757, 8.275, 7.464], [2.667, 0.768, 7.882], [8.062, 9.752, 10.414], [7.1, 3.735, 10.736], [4.538, 1.67, 15.575], [6.628, 7.547, 6.619], [4.138, 6.029, 9.76], [3.338, 1.162, 11.121], [4.03, 2.088, 10.004], [8.682, 7.432, 12.297], [4.367, 3.67, 6.336], [5.333, 9.349, 11.518], [9.173, 0.147, 11.272], [10.09, 6.642, 12.123], [3.306, 5.814, 11.15], [0.621, 8.971, 11.776], [2.022, 5.938, 6.168], [6.277, 7.185, 8.185], [8.283, 8.18, 10.89], [3.202, 4.806, 6.201], [3.911, 0.792, 6.871], [8.727, 9.536, 7.382], [6.519, 2.61, 9.677], [3.847, 7.892, 7.937], [10.035, 9.913, 12.5], [3.892, 2.138, 5.913], [4.679, 3.568, 7.925], [0.535, 7.675, 8.271], [0.061, 2.708, 6.462], [2.39, 4.46, 11.376], [7.195, 4.681, 5.963], [7.486, 8.92, 6.551], [1.434, 8.998, 8.515], [0.747, 5.16, 5.451], [3.026, 9.824, 19.11], [3.81, 9.864, 6.09], [0.103, 7.182, 9.728], [6.659, 10.182, 11.034], [5.422, 8.553, 12.904], [2.827, 2.09, 12.336], [7.202, 4.192, 7.501], [10.064, 4.243, 6.113], [6.018, 4.689, 11.341], [4.086, 5.348, 13.978], [5.148, 2.332, 8.854], [7.341, 6.294, 5.902], [0.371, 0.977, 8.717], [2.069, 3.485, 12.664], [2.125, 0.324, 10.431], [2.702, 7.331, 5.578], [9.688, 4.899, 7.564], [8.979, 2.593, 8.538], [5.714, 4.137, 5.485], [2.219, 7.026, 11.251], [4.168, 5.965, 12.495], [8.223, 4.65, 9.897], [9.943, 1.676, 7.586], [3.918, 6.6, 14.963], [5.21, 1.019, 7.867], [4.274, 0.032, 11.739], [9.979, 0.927, 22.707], [3.193, 9.61, 14.577], [9.389, 6.776, 15.598], [1.229, 3.32, 20.691], [2.982, 4.737, 21.172], [1.229, 2.075, 22.279], [8.235, 7.319, 22.282], [9.778, 5.687, 17.199], [6.481, 4.738, 21.172], [6.233, 0.768, 16.422], [5.025, 4.029, 16.734], [8.416, 8.453, 18.575], [7.987, 1.522, 17.396], [4.79, 8.47, 14.805], [6.539, 9.27, 18.889], [8.241, 8.569, 20.7], [7.933, 3.184, 12.037], [1.231, 5.848, 20.892], [9.982, 9.984, 21.185], [1.233, 8.569, 20.699], [1.204, 3.468, 18.565], [10.343, 7.385, 18.232], [9.985, 8.616, 22.661], [2.981, 8.618, 22.655], [8.23, 2.072, 22.277], [2.979, 3.37, 22.647], [7.678, 6.66, 13.251], [6.432, 5.504, 17.213], [9.98, 3.368, 22.652], [4.73, 0.599, 20.888], [9.938, 9.841, 19.031], [6.554, 9.66, 15.125], [5.435, 1.4, 18.181], [4.554, 9.572, 16.752], [4.599, 8.63, 18.533], [8.006, 8.088, 15.141], [4.732, 5.852, 20.884], [1.704, 1.777, 15.145], [6.478, 3.369, 22.643], [3.054, 4.721, 19.022], [2.979, 9.986, 21.181], [2.918, 0.443, 15.947], [2.986, 6.175, 22.7], [6.409, 4.289, 18.96], [8.233, 0.596, 20.893], [9.974, 4.589, 19.05], [2.74, 7.419, 18.294], [10.383, 2.033, 18.372], [2.98, 0.929, 22.703], [9.632, 1.96, 15.506], [1.228, 0.597, 20.894], [4.728, 3.326, 20.689], [6.48, 9.987, 21.18], [8.248, 4.228, 16.807], [6.482, 6.176, 22.699], [2.774, 2.49, 17.658], [8.236, 3.32, 20.691], [8.233, 5.849, 20.888], [9.841, 0.661, 17.077], [4.637, 3.098, 18.504], [4.729, 2.075, 22.273], [4.734, 7.322, 22.278], [9.981, 6.174, 22.704], [9.982, 4.735, 21.177], [1.213, 10.102, 16.968], [1.232, 7.32, 22.283], [6.862, 2.412, 15.355], [6.483, 8.618, 22.652], [6.435, 7.064, 15.768], [4.732, 8.574, 20.696], [6.478, 0.929, 22.701], [1.282, 8.775, 18.545], [0.973, 4.548, 16.849], [0.54, 3.132, 13.062], [3.514, 6.115, 18.439], [8.244, 2.699, 16.055], [5.433, 3.117, 15.35], [2.348, 3.479, 15.848], [4.999, 6.613, 18.162], [0.34, 1.867, 14.408], [6.871, 4.802, 13.056], [9.516, 2.164, 12.196], [2.768, 4.273, 14.009], [7.938, 6.593, 18.055], [8.674, 9.33, 16.717], [8.339, 3.167, 18.685], [9.026, 8.815, 13.278], [5.368, 4.374, 14.263]]}, "structure_after_r2SCAN": {"cell_angstrom": [10.5, 10.5, 28.0], "elements": "O O O Si O O Si O O Si Si Si O O Si Si O Si O Si O Si Si Si O O Si O Si O O O Si Si O O Si O O Si O O Si O O O O O O O O O O Si O Si Si O O Si O O O O O O O O Si O O O O O O O Hf Hf Hf Hf Hf Hf O Hf O Hf O O O O Hf O Hf O O O Hf O O Hf O O O O O O Hf Hf O O O O Hf Hf O O O O O O O O O O Hf O O O O O Hf Hf Hf Hf O Hf O Hf O O O O O Hf O O Be Be Be Mg O Be Mg Mg O O O Mg O O", "tags": "1001000010000011101111011111001000101000010000101111001100011000011101012112222121111112122211222211221111112121212121112122212122112222121212211111111111111111", "positions_angstrom": [[10.509, 0.661, 13.31], [1.394, 6.51, 7.55], [8.62, 4.161, 5.293], [0.723, 7.412, 11.175], [8.257, 10.079, 8.833], [5.277, 7.773, 5.765], [3.845, 8.242, 6.333], [9.301, 0.424, 6.731], [5.043, 8.378, 10.239], [4.896, 7.31, 9.043], [1.675, 0.043, 8.919], [8.517, 4.153, 8.421], [9.757, 8.275, 7.464], [2.667, 0.768, 7.882], [8.082, 9.756, 10.411], [7.111, 3.713, 10.72], [4.655, 1.704, 15.497], [6.628, 7.547, 6.619], [4.175, 6.003, 9.726], [3.36, 1.149, 11.117], [4.039, 2.082, 10.002], [8.731, 7.431, 12.262], [4.367, 3.67, 6.336], [5.362, 9.348, 11.499], [9.208, 0.143, 11.255], [10.137, 6.634, 12.108], [3.34, 5.798, 11.11], [0.67, 8.957, 11.709], [2.022, 5.938, 6.168], [6.277, 7.185, 8.185], [8.311, 8.185, 10.869], [3.202, 4.806, 6.201], [3.911, 0.792, 6.871], [8.727, 9.536, 7.382], [6.53, 2.598, 9.657], [3.847, 7.892, 7.937], [10.109, 9.909, 12.448], [3.892, 2.138, 5.913], [4.679, 3.568, 7.925], [0.535, 7.675, 8.271], [0.061, 2.708, 6.462], [2.43, 4.445, 11.34], [7.195, 4.681, 5.963], [7.486, 8.92, 6.551], [1.434, 8.998, 8.515], [0.747, 5.16, 5.451], [3.164, 9.864, 19.018], [3.81, 9.864, 6.09], [0.1, 7.155, 9.711], [6.678, 10.191, 11.018], [5.502, 8.54, 12.872], [2.877, 2.088, 12.334], [7.202, 4.192, 7.501], [10.064, 4.243, 6.113], [6.025, 4.649, 11.344], [4.149, 5.371, 13.93], [5.148, 2.332, 8.854], [7.341, 6.294, 5.902], [0.371, 0.977, 8.717], [2.13, 3.489, 12.637], [2.13, 0.335, 10.428], [2.702, 7.331, 5.578], [9.688, 4.899, 7.564], [8.979, 2.593, 8.538], [5.714, 4.137, 5.485], [2.251, 7.006, 11.178], [4.19, 5.997, 12.455], [8.218, 4.657, 9.89], [9.943, 1.676, 7.586], [3.995, 6.611, 14.931], [5.21, 1.019, 7.867], [4.288, 0.012, 11.728], [10.126, 0.969, 22.616], [3.299, 9.616, 14.524], [9.528, 6.821, 15.508], [1.376, 3.362, 20.6], [3.129, 4.78, 21.082], [1.376, 2.117, 22.188], [8.382, 7.362, 22.191], [9.921, 5.734, 17.1], [6.628, 4.781, 21.081], [6.363, 0.81, 16.345], [5.156, 4.066, 16.662], [8.562, 8.492, 18.493], [8.124, 1.559, 17.315], [4.894, 8.476, 14.765], [6.68, 9.317, 18.796], [8.388, 8.611, 20.609], [7.982, 3.163, 11.996], [1.378, 5.89, 20.801], [10.129, 10.026, 21.094], [1.38, 8.612, 20.608], [1.335, 3.516, 18.485], [10.477, 7.426, 18.14], [10.132, 8.658, 22.571], [3.128, 8.66, 22.564], [8.378, 2.115, 22.186], [3.126, 3.412, 22.556], [7.73, 6.659, 13.209], [6.572, 5.537, 17.126], [10.127, 3.411, 22.562], [4.877, 0.642, 20.798], [10.084, 9.887, 18.943], [6.664, 9.684, 15.064], [5.568, 1.449, 18.091], [4.682, 9.614, 16.686], [4.741, 8.663, 18.46], [8.119, 8.12, 15.091], [4.88, 5.894, 20.793], [1.812, 1.796, 15.089], [6.625, 3.411, 22.552], [3.199, 4.772, 18.93], [3.126, 10.028, 21.09], [3.043, 0.462, 15.877], [3.133, 6.217, 22.61], [6.556, 4.334, 18.878], [8.38, 0.638, 20.802], [10.109, 4.637, 18.962], [2.877, 7.451, 18.218], [10.528, 2.076, 18.27], [3.127, 0.972, 22.612], [9.741, 1.988, 15.412], [1.375, 0.64, 20.803], [4.875, 3.368, 20.598], [6.627, 10.029, 21.09], [8.388, 4.264, 16.718], [6.629, 6.218, 22.609], [2.905, 2.522, 17.596], [8.383, 3.362, 20.6], [8.38, 5.891, 20.798], [9.978, 0.694, 16.991], [4.774, 3.141, 18.43], [4.876, 2.118, 22.182], [4.881, 7.364, 22.188], [10.128, 6.216, 22.614], [10.129, 4.777, 21.086], [1.339, 10.129, 16.88], [1.379, 7.363, 22.192], [6.981, 2.463, 15.285], [6.63, 8.66, 22.562], [6.544, 7.077, 15.68], [4.879, 8.616, 20.606], [6.625, 0.971, 22.61], [1.422, 8.807, 18.459], [1.108, 4.59, 16.762], [0.601, 3.134, 13.034], [3.664, 6.155, 18.34], [8.37, 2.727, 15.98], [5.544, 3.145, 15.284], [2.472, 3.493, 15.794], [5.14, 6.654, 18.069], [0.451, 1.885, 14.336], [6.944, 4.802, 13.023], [9.567, 2.16, 12.183], [2.836, 4.289, 13.962], [8.071, 6.645, 17.948], [8.805, 9.375, 16.639], [8.485, 3.217, 18.591], [9.1, 8.816, 13.232], [5.425, 4.393, 14.201]]}, "run_times": ["melt and quench of 2 cells with the learned potential PET-MAD, 64 runs (160 atoms): 2,148 to 7,943 s each on 4 vCPUs (AMD EPYC, Intel Xeon).", "r²SCAN relaxation, 126 runs (160 atoms): 101 to 791 s each on 16 vCPUs (AMD EPYC, Intel Xeon).", "HSE06 single point, 4 runs (160 atoms): 426 to 880 s each on 16 vCPUs (AMD EPYC, Intel Xeon)."]}